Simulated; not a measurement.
{"molecule": "WS3", "what": "How tungsten trisulfide ionises, takes up an electron and breaks into ions, in the gas", "formula": "S3W", "about": "Each species is calculated as one molecule in vacuum, in its lowest form found. Molecules are chosen to fill series, and some have never been made.", "series": ["The ions of MS3, in the gas", "The ions of WO₃₋ₙSₙ, in the gas", "The ions of WSₙ, in the gas", "Ions by the loss of S from MS3, in the gas", "Ions by the loss of S from WO₃₋ₙSₙ, in the gas", "Ions by the loss of S from WSₙ, in the gas"], "method": {"program": "PySCF 2.15.1, with density fitting. Our own code converges most of its orbitals, by direct minimisation, moves the atoms, and does some of its sums in a faster order.", "structures": "Relaxed in ωB97X-D3(BJ) and def2-TZVP (def2-SVP on C and H past 12 atoms), with core potentials beyond Kr, and with diffuse s and p functions for an anion. Differences of its forces gave the harmonic vibrations. Hirshfeld's charges and spins rest on spherical, spin-restricted Hartree–Fock atoms in their ground configurations, with fractional fillings.", "search": "A neutral's shapes, conformers and spins were searched with the learned potential OrbMol-v2, and then with DFT. Each ion was relaxed in its likely spins, first in def2-SVP, from the neutral's structure, from forms that the potential proposed and, with up to 8 atoms, from stretched and bent ones. It's the lowest form that any start reached, even if its bonds changed. Other isomers weren't searched for, and may lie lower.", "energies": "Differences of single points on those structures, with all electrons and scalar relativity (X2C), in x2c-TZVPPall with diffuse s, p and d functions (on H, x2c-TZVPall with a diffuse s). Each electronic state is the lowest found in ωB97X-D3(BJ), and the other methods start from it. Open shells are unrestricted, and so is a singlet where that was found to lower it. The main method is ωB97M-V, whose VV10 term is added after convergence, and B2GP-PLYP is a double hybrid. Each species has the spin that is lowest in ωB97M-V, unless all three other functionals put another lower. PBE0, and r²SCAN more so, tend to spread a hole or an extra electron too widely, which makes such ions too stable. An anion counts only if it holds its electron, in ωB97M-V and at its own structure, since the energy of one that doesn't depends on the basis.", "CCSD(T)": "On BHandHLYP's determinant of the same state, in x2c-QZVPPall with diffuse s to f functions (on H, x2c-TZVPPall with diffuse s and p). The empty orbitals are cut to the natural ones with fillings over about 10⁻⁴, and MP2 adds the rest. The valence is correlated, with the outer core of groups 1 to 12 and the filled d shell of groups 13 and 14. It isn't extrapolated to a complete basis.", "shared_terms": "Every method's value includes the same spin–orbit shift, from two-component X2C with Boettger's screening, in a split-valence basis, with 30% exact and 70% non-collinear Slater exchange, whose spin part is scaled where a transition metal's spin would otherwise change. In tests that scaling itself lowered a state by up to 0.14 eV (2% of an ionisation energy), and which states had it isn't recorded. The shift can also miss much of a degenerate level's lowering, which matters most in small radicals of heavy metals. Adiabatic values and thresholds are for 0 K, with the same unscaled zero-point energies. Vertical ones have none. An affinity is positive where the anion lies below the neutral."}, "checks_against_measurements": ["On 24 measured vertical ionisation energies of transition metals' compounds (d⁰ and d¹⁰ halides and oxides, metallocenes and two carbonyls), ωB97M-V is off by a mean of 0.22 eV (2.3%), which passes the limit of 5% that was set beforehand, as do its trends. It had no case like this one, so this counts as unchecked.", "On 23 measured adiabatic ionisation energies of transition metals' compounds (small oxides, carbonyls, Cp compounds and three monofluorides), ωB97M-V is off by a mean of 0.22 eV (2.9%), which passes the limit of 5% that was set beforehand, as do its trends. It had no case like this one, so this counts as unchecked.", "On 36 measured adiabatic electron affinities of transition metals' compounds (mostly oxides and carbonyls, with only two halides), ωB97M-V is off by a mean of 0.20 eV (9.8%), which passes the limit of 12% that was set beforehand, as do its trends. It had no case like this one, so this counts as unchecked.", "On 14 measured vertical detachment energies (two thirds of them of metal halides' closed-shell anions), ωB97M-V is off by a mean of 0.13 eV (2.7%), but that is too few to judge. It gave no value for 1 more. Its mean signed error is -2.0%, and its largest is 0.22 eV. Its differences between related molecules are 17% off, and 5 of the 5 that are clearly not zero have the right sign. The other methods' mean errors are PBE0-D3(BJ) 11.1% on 14, r²SCAN-D4 15.0% on 14, B2GP-PLYP-D3(BJ) 5.4% on 14, CCSD(T) 1.2% on 14.", "On 16 measured thresholds of dissociative ionisation (of halomethanes, three hydrides and three carbonyls), ωB97M-V is off by a mean of 0.25 eV (2.1%), which passes the limit of 3% that was set beforehand, as do its trends. It had no case like this one, so this counts as unchecked.", "Vertical affinities and the other thresholds have no check of their own."], "check_of_the_search": "120 of these molecules, of up to 25 atoms, were drawn at random and calculated again from other starts, with twice the search. Of 63 main-group ones, 59 kept their ionisation energies and adiabatic affinity within 0.05 eV (about 0.5% of an ionisation energy), and in 1 a value changed by over 0.2 eV or only one search found the ion. Of 57 with a transition metal, 54 kept their ionisation energies and adiabatic affinity within 0.05 eV (about 0.5% of an ionisation energy), and in none a value changed by over 0.2 eV or only one search found the ion.", "check_in_a_second_code": "Psi4 1.11 repeated ωB97M-V's single points for 56 small molecules drawn at random, from its own first guess and with no search for the electronic state. Of 99 adiabatic ionisation energies and affinities, 88 agree within 0.02 eV (about 0.2% of an ionisation energy, or 1% of an affinity), and 9 differ by over 0.1 eV. In 8 of those Psi4's total energies are the higher, as they would be if it stopped in a higher state. The median difference is 0.3 meV. ", "doubts": ["Some of these results are doubtful; see the notes after them."], "ionisation": {"vertical_ionisation_energy": {"eV": {"ωB97M-V": 8.93, "PBE0-D3(BJ)": 8.83, "r²SCAN-D4": 8.76, "B2GP-PLYP-D3(BJ)": 9.05, "CCSD(T)": 8.9}, "agreement": "They agree on its sign, and span 0.29 eV (3% of ωB97M-V's).", "of_which_eV": {"spin–orbit": 0.0}}, "adiabatic_ionisation_energy": {"eV": {"ωB97M-V": 8.79, "PBE0-D3(BJ)": 8.68, "r²SCAN-D4": 8.63, "B2GP-PLYP-D3(BJ)": 8.84, "CCSD(T)": 8.77}, "agreement": "They agree on its sign, and span 0.21 eV (2% of ωB97M-V's).", "of_which_eV": {"zero-point": -0.03, "spin–orbit": 0.0}}, "the_ion's_relaxation_from_the_neutral's_structure_in_ωB97M-V_eV": -0.1, "the_orbital_that_is_emptied_in_ωB97M-V": {"percent_on": {"S 3p": 99}, "rms_radius_Å": 2.3, "without_that_electron_it_is_a": "doublet"}}, "attachment": {"vertical_electron_affinity": {"eV": {"ωB97M-V": 3.39, "PBE0-D3(BJ)": 3.31, "r²SCAN-D4": 3.31, "B2GP-PLYP-D3(BJ)": 3.06, "CCSD(T)": 3.19}, "agreement": "They agree on its sign, and span 0.33 eV (10% of ωB97M-V's).", "of_which_eV": {"spin–orbit": 0.01}}, "adiabatic_electron_affinity": {"eV": {"ωB97M-V": 3.81, "PBE0-D3(BJ)": 3.67, "r²SCAN-D4": 3.66, "B2GP-PLYP-D3(BJ)": 3.37, "CCSD(T)": 3.6}, "agreement": "They agree on its sign, and span 0.44 eV (12% of ωB97M-V's).", "of_which_eV": {"zero-point": 0.02, "spin–orbit": -0.03}}, "anion's_vertical_detachment_energy": {"eV": {"ωB97M-V": 4.39, "PBE0-D3(BJ)": 4.19, "r²SCAN-D4": 4.08, "B2GP-PLYP-D3(BJ)": 4.26, "CCSD(T)": 4.28}, "agreement": "They agree on its sign, and span 0.31 eV (7% of ωB97M-V's)."}, "the_ion's_relaxation_from_the_neutral's_structure_in_ωB97M-V_eV": -0.44, "the_extra_electron's_orbital_in_the_relaxed_anion_in_ωB97M-V": {"percent_on": {"S 3p": 100}, "rms_radius_Å": 2.5, "without_that_electron_it_is_a": "triplet"}}, "breaking": {"a_threshold_is": "The least energy that an electron has to bring, for two parts at rest in their lowest forms. An ion can appear later than that, since no barrier or rate of breaking is calculated, and attachment happens only at the molecule's resonances, which aren't calculated either. A negative threshold means that the step gives out energy. To break a bond into neutrals or an ion pair, an electron usually has to excite the molecule first, which can take several eV more than the energy given. Only the breaks that are listed were calculated, and another, such as one within a ligand or the loss of H2 or HX, may need less.", "breaks": [{"parts": [{"species": "WS2", "name": "tungsten disulfide", "spins": {"WS2": "triplet", "WS2⁺": "doublet", "WS2⁻": "quartet"}, "in_ωB97M-V_eV": {"adiabatic ionisation energy": 8.11, "adiabatic electron affinity": 2.59}}, {"species": "S", "name": "sulfur atom", "spins": {"S": "triplet", "S⁺": "quartet", "S⁻": "doublet"}, "in_ωB97M-V_eV": {"adiabatic ionisation energy": 10.38, "adiabatic electron affinity": 2.13}}], "thresholds": [{"bond dissociation energy at 0 K": "WS3 → WS2 + S", "eV": {"ωB97M-V": 4.6, "PBE0-D3(BJ)": 4.73, "r²SCAN-D4": 4.85, "B2GP-PLYP-D3(BJ)": 5.15, "CCSD(T)": 4.82}, "agreement": "They agree on its sign, and span 0.55 eV (12% of ωB97M-V's).", "of_which_eV": {"zero-point": -0.06, "spin–orbit": -0.04}}, {"dissociative ionisation": "e⁻ + WS3 → WS2⁺ + S + 2 e⁻", "eV": {"ωB97M-V": 12.71, "PBE0-D3(BJ)": 12.81, "r²SCAN-D4": 12.94, "B2GP-PLYP-D3(BJ)": 13.16, "CCSD(T)": 12.74}, "agreement": "They agree on its sign, and span 0.45 eV (4% of ωB97M-V's).", "of_which_eV": {"zero-point": -0.05, "spin–orbit": 0.01}, "dissociation_energy_of_WS3⁺_into_these_in_ωB97M-V_eV": 3.92}, {"dissociative ionisation": "e⁻ + WS3 → WS2 + S⁺ + 2 e⁻", "eV": {"ωB97M-V": 14.99, "PBE0-D3(BJ)": 15.13, "r²SCAN-D4": 15.22, "B2GP-PLYP-D3(BJ)": 15.41, "CCSD(T)": 15.07}, "agreement": "They agree on its sign, and span 0.42 eV (3% of ωB97M-V's).", "of_which_eV": {"zero-point": -0.06, "spin–orbit": -0.04}, "dissociation_energy_of_WS3⁺_into_these_in_ωB97M-V_eV": 6.2}, {"dissociative attachment": "e⁻ + WS3 → WS2⁻ + S", "eV": {"ωB97M-V": 2.01, "PBE0-D3(BJ)": 2.22, "r²SCAN-D4": 2.44, "B2GP-PLYP-D3(BJ)": 2.86, "CCSD(T)": 2.32}, "agreement": "They agree on its sign, and span 0.85 eV (42% of ωB97M-V's).", "of_which_eV": {"zero-point": -0.07, "spin–orbit": 0.02}, "dissociation_energy_of_WS3⁻_into_these_in_ωB97M-V_eV": 5.82}, {"dissociative attachment": "e⁻ + WS3 → WS2 + S⁻", "eV": {"ωB97M-V": 2.48, "PBE0-D3(BJ)": 2.66, "r²SCAN-D4": 2.72, "B2GP-PLYP-D3(BJ)": 3.15, "CCSD(T)": 2.79}, "agreement": "They agree on its sign, and span 0.67 eV (27% of ωB97M-V's).", "of_which_eV": {"zero-point": -0.06, "spin–orbit": -0.06}, "dissociation_energy_of_WS3⁻_into_these_in_ωB97M-V_eV": 6.28}, {"ion pair": "e⁻ + WS3 → WS2⁺ + S⁻ + e⁻", "eV": {"ωB97M-V": 10.58, "PBE0-D3(BJ)": 10.74, "r²SCAN-D4": 10.81, "B2GP-PLYP-D3(BJ)": 11.15, "CCSD(T)": 10.72}, "agreement": "They agree on its sign, and span 0.57 eV (5% of ωB97M-V's).", "of_which_eV": {"zero-point": -0.05, "spin–orbit": -0.01}}]}], "notes": ["In ωB97M-V the lowest dissociative ionisation here is e⁻ + WS3 → WS2⁺ + S + 2 e⁻, at 12.71 eV. It's the lowest in the other methods too.", "In ωB97M-V the lowest dissociative attachment here is e⁻ + WS3 → WS2⁻ + S, at 2.01 eV. It's the lowest in the other methods too."]}, "structures": [{"species": "WS3", "spin": "singlet", "starts_relaxed": {"by the learned potential": 16, "by DFT": 5}, "in_ωB97X-D3(BJ)": {"parts": [{"part": "W", "count": 1, "Hirshfeld_charge_e": 0.53}, {"part": "S", "count": 3, "distances_Å": {"W–S": 2.112}, "Hirshfeld_charge_e": -0.18}], "angles_degrees": {"S–W–S": [109]}, "zero_point_energy_eV": 0.139, "harmonic_wavenumbers_cm⁻¹": "157 190 190 564 564 584", "atoms_Å": "W 0.000 0.000 0.000; S 0.629 0.601 -1.924; S 1.614 -0.920 1.004; S -1.580 -1.388 -0.192"}}, {"species": "WS3⁺", "spin": "doublet", "⟨S²⟩_in_ωB97M-V": 0.81, "starts_relaxed": {"by the learned potential": 18, "by DFT": 8}, "in_ωB97X-D3(BJ)": {"parts": [{"part": "W", "count": 1, "Hirshfeld_charge_e": 0.67, "Hirshfeld_spin": -0.23}, {"part": "S", "count": 3, "distances_Å": {"W–S": 2.105}, "Hirshfeld_charge_e": 0.11, "Hirshfeld_spin": 0.42}], "angles_degrees": {"S–W–S": [103, 104]}, "zero_point_energy_eV": 0.109, "harmonic_wavenumbers_cm⁻¹": "89 95 180 400 409 590", "atoms_Å": "W 0.000 0.000 0.000; S 0.097 1.841 -1.017; S 1.093 0.357 1.760; S -1.995 -0.079 0.664"}}, {"species": "WS3⁻", "spin": "doublet", "⟨S²⟩_in_ωB97M-V": 0.77, "starts_relaxed": {"by the learned potential": 18, "by DFT": 7}, "in_ωB97X-D3(BJ)": {"parts": [{"part": "W", "count": 1, "Hirshfeld_charge_e": 0.24, "Hirshfeld_spin": 1.08}, {"part": "S", "count": 3, "distances_Å": {"W–S": 2.157}, "Hirshfeld_charge_e": -0.41, "Hirshfeld_spin": -0.03}], "angles_degrees": {"S–W–S": [120]}, "zero_point_energy_eV": 0.121, "harmonic_wavenumbers_cm⁻¹": "44 155 155 527 535 535", "atoms_Å": "W 0.000 0.000 0.000; S 0.463 1.326 -1.637; S 1.516 -0.488 1.455; S -1.974 -0.850 0.173"}}], "notes_on_the_results": {"doubts": ["CCSD(T) is unsure, since its triples move it by 0.76 eV for e⁻ + WS3 → WS2⁻ + S (and over 0.6 eV for 1 more threshold).", "In the reference determinant of B2GP-PLYP-D3(BJ), WS3⁺ is a mixture of spins (⟨S²⟩ is 0.97, against 0.75 for a pure doublet), which makes B2GP-PLYP-D3(BJ) less sure.", "The singlet of WS2 lies too close to its triplet to be sure of its spin.", "In the reference determinant of B2GP-PLYP-D3(BJ), WS2⁺ is a mixture of spins (⟨S²⟩ is 1.10, against 0.75 for a pure doublet), which makes B2GP-PLYP-D3(BJ) less sure.", "In the reference determinant of B2GP-PLYP-D3(BJ), WS3⁺ at the neutral's structure is a mixture of spins (⟨S²⟩ is 1.02, against 0.75 for a pure doublet), which makes B2GP-PLYP-D3(BJ) less sure.", "The run of WS3 at the anion's structure with spin–orbit coupling didn't converge in its own spin, so its values lack that shift."]}, "run_times": ["search over shapes, conformers and spins, with the learned potential OrbMol-v2, 2 runs (3 to 4 atoms): 12 to 17 s each on 4 vCPUs (AMD EPYC).", "ωB97X-D3(BJ) relaxations of a neutral species, with its vibrations, and its single points in four functionals and with spin–orbit coupling, and its ions at that structure, its Hartree–Fock orbitals and its dipole in small fields, in PySCF, 3 runs (1 to 4 atoms): 23 to 1,079 s each on 4 vCPUs (AMD EPYC).", "CCSD(T) in a quadruple-zeta basis, in PySCF, 9 runs (3 to 4 atoms): 171 to 1,116 s each on 8 vCPUs (AMD EPYC, Intel Xeon).", "search over the ions' shapes, conformers and spins, with the learned potential OrbMol-v2, 2 runs (3 to 4 atoms): 19 to 20 s each on 4 vCPUs (AMD EPYC, Intel Xeon).", "ωB97X-D3(BJ) relaxations of a cation, with its vibrations, and its single points in four functionals and with spin–orbit coupling, in PySCF, 3 runs (1 to 4 atoms): 10 to 432 s each on 4 vCPUs (AMD EPYC).", "ωB97X-D3(BJ) relaxations of an anion, with its vibrations, and its single points in four functionals and with spin–orbit coupling, in PySCF, 3 runs (1 to 4 atoms): 16 to 839 s each on 4 vCPUs (AMD EPYC).", "CCSD(T) in a quadruple-zeta basis, in PySCF, 3 runs (1 atoms): 6 to 7 s each on 4 vCPUs (AMD EPYC)."]}